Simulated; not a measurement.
{"formula": "VCoPt", "space_group": "Cmcm", "property": "electric field gradients and quadrupole couplings", "method": {"name": "r²SCAN", "program": "dft", "known_error": "These runs use the DFT code's usual PAW data, as the ground state did."}, "notes": ["The gradients are for atoms at rest. Vzz is the tensor's principal value of largest size. A coupling is the size of eQVzz/h, for the isotope's tabulated quadrupole moment Q (Stone, IAEA, INDC(NDS)-0833, 2021).", "Spin–orbit coupling is left out, which can move the gradients at and beside Pt. In our tests it moved some heavy elements' by next to nothing, and Bi's in Bi₂Se₃ by over half.", "We haven't compared a gradient at Pt with measurement, so the known error doesn't cover it.", "The gradients are those of the magnetic state, whose order, uneven filling of the orbitals or slight distortion can give a site a gradient or an asymmetry that the structure's symmetry forbids. Where it makes a site's atoms differ, the largest is given. An NQR line leaves out the hyperfine field of that order, which would split it.", "The remaining notes are on the crystal's structure and ground state.", "r²SCAN puts the magnetic metals Cr, Fe and Co too low in energy beside many of their compounds, so one that has been made can seem unstable, most of all where that element is among its competing phases.", "r²SCAN can give a metal moments that are too large, or that the real one lacks, and can choose the wrong order."], "caution": "Some of these results are doubtful; see the notes after them.", "structure": {"cell": {"a": 3.679, "b": 11.167, "c": 3.848}, "sites": [["V", "4c", 0, 0.0996, 0.25], ["Co", "4c", 0, 0.748, 0.25], ["Pt", "4c", 0, 0.4142, 0.25]], "relaxed_in": "r²SCAN", "starting_structure": "a calculated one from the Alexandria database"}, "values": {"sites": {"V": {"Vzz_1e21_V_per_m2": 1.86, "asymmetry": 0.06, "isotope": "51V", "quadrupole_coupling_size_MHz": 2.34, "highest_NQR_line_MHz": 0.502}, "Co": {"Vzz_1e21_V_per_m2": 2.1, "asymmetry": 0.17, "isotope": "59Co", "quadrupole_coupling_size_MHz": 21.3, "highest_NQR_line_MHz": 4.56}, "Pt": {"Vzz_1e21_V_per_m2": 11.4, "asymmetry": 0.17, "Vzz_axis": "along a"}}}, "ground_state": {"method": "r²SCAN", "program": "dft", "energy_above_hull_meV_per_atom": 117, "magnetic_order": "antiferromagnetic"}, "notes_on_the_results": {"notes": ["By Löwdin's projections in the DFT code, Pt's d orbitals hold 8.96 electrons, and dxy + dx²−y² − (dxz + dyz)/2 − dz² is 0.00, with z along the axis of Vzz. These counts move charge from anions to cations, so they compare only between sites with like neighbours, and to about 0.03 electron. A positive imbalance makes Vzz more positive, but uneven p orbitals, which aren't counted, often outweigh it.", "The gradient at Pt is what is left of large parts that cancel.", "At V and Co, a coarser mesh of k-points may change the gradient by up to a quarter, or by 0.04 × 10²¹ V/m² where it is small."]}, "run_times": {"this_property": ["r²SCAN single point with electric field gradients (12 atoms, 1,152 k-points, spin-polarised): 68 s on 16 vCPUs (Intel Xeon).", "r²SCAN single point with electric field gradients on a coarser k-mesh as a check (12 atoms, 540 k-points, spin-polarised): 2.6 min on 4 vCPUs (Intel Xeon).", "r²SCAN single point (12 atoms, 672 k-points, spin-polarised): 59 s on 16 vCPUs (AMD EPYC).", "Together these used 44 vCPU-minutes."]}}